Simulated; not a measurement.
{"series": "the reactions of one bond (at Hf41–O241, one of the stack's own Hf–O bonds) in a stack of orthorhombic HfO₂(100) on amorphous SiO₂, by the reagent", "what_changes": "the reagent", "about": "These values are gathered from the members' own records, and the series may have further members that aren't given here. A pair of members is compared in the methods that have both. The methods disagree on it if two put it in opposite orders, each by more than any stated margin, and it's otherwise too close to tell if one is within that margin. Signs are counted likewise. A percentage is null where the mean size is within the margin. Agreement between methods doesn't show that they're right.", "quantities": [{"quantity": "the barrier from the start, in eV", "methods_and_checks": ["Plane-wave PAW DFT, with waves that fade out about a cutoff of 510 eV and end at 561, the one k-point (¼, ¼, ¼) and 0.01 eV of Gaussian smearing. A learned potential proposed each route, and r²SCAN and HSE06 each relaxed its ends and its elastic band, unless a member's note says otherwise. The other hybrids are single points on HSE06's path, and the other functionals on r²SCAN's. Each member has its own lowest route, so the partner atoms can differ, as well as what the series changes. A route has a start and an end. Each is this route's own local minimum, with the reactants or the products side by side, and their lowest form can lie well under it. Against 10 measured activation energies of H₂'s reaction with dangling bonds and of the H's loss, with zero-point terms, HSE06 was 0.35 eV off on average (16% of their size). That missed our marks, but beat predicting no change between like cases. The others' mean misses were: HISS 0.36 eV (17%), r²SCAN 0.39 eV (18%). At the Si and Ge of a channel, its barriers counted from H₂ in the gas were on average 0.33 eV too low (21%), and its energies to free an H atom 0.48 eV too high (18%). Some of the measured barriers count from H₂ dissolved in the oxide, which could move that first error by 0.1 eV (6%) either way. Those are all in Si, SiGe, SiC or SiO₂, and no other material's, passivant's or step's energy was checked."], "members": [{"member": "HF", "note": "The step is Hf–O + HF → Hf–F + H–O. The two paths differ in whether Hf46–O98 changes, so some of the functionals' spread may come from that.", "HSE06": 0.38, "HISS": 0.31, "r²SCAN": 0.4, "r²SCAN+rVV10": 0.43, "RPBE": 0.58}, {"member": "H₂", "note": "The step is Hf–O + H₂ → Hf–H + H–O.", "HSE06": 1.59, "HISS": 1.63, "r²SCAN": 1.68, "r²SCAN+rVV10": 1.7, "RPBE": 1.74}, {"member": "H₂O", "note": "The step is Hf–O + H₂O → Hf–OH + H–O. "}]}, {"quantity": "the reverse barrier, in eV", "methods_and_checks": ["Plane-wave PAW DFT, with waves that fade out about a cutoff of 510 eV and end at 561, the one k-point (¼, ¼, ¼) and 0.01 eV of Gaussian smearing. A learned potential proposed each route, and r²SCAN and HSE06 each relaxed its ends and its elastic band, unless a member's note says otherwise. The other hybrids are single points on HSE06's path, and the other functionals on r²SCAN's. Each member has its own lowest route, so the partner atoms can differ, as well as what the series changes. A route has a start and an end. Each is this route's own local minimum, with the reactants or the products side by side, and their lowest form can lie well under it. Against 10 measured activation energies of H₂'s reaction with dangling bonds and of the H's loss, with zero-point terms, HSE06 was 0.35 eV off on average (16% of their size). That missed our marks, but beat predicting no change between like cases. The others' mean misses were: HISS 0.36 eV (17%), r²SCAN 0.39 eV (18%). At the Si and Ge of a channel, its barriers counted from H₂ in the gas were on average 0.33 eV too low (21%), and its energies to free an H atom 0.48 eV too high (18%). Some of the measured barriers count from H₂ dissolved in the oxide, which could move that first error by 0.1 eV (6%) either way. Those are all in Si, SiGe, SiC or SiO₂, and no other material's, passivant's or step's energy was checked."], "members": [{"member": "HF", "note": "The step is Hf–O + HF → Hf–F + H–O. The two paths differ in whether Hf46–O98 changes, so some of the functionals' spread may come from that.", "HSE06": 0.53, "HISS": 0.6, "r²SCAN": 0.49, "r²SCAN+rVV10": 0.47, "RPBE": 0.27}, {"member": "H₂", "note": "The step is Hf–O + H₂ → Hf–H + H–O.", "HSE06": 0.88, "r²SCAN": 0.83, "r²SCAN+rVV10": 0.8, "RPBE": 0.8}, {"member": "H₂O", "note": "The step is Hf–O + H₂O → Hf–OH + H–O. ", "HSE06": 0.83, "HISS": 0.89, "r²SCAN": 0.76, "r²SCAN+rVV10": 0.73, "RPBE": 0.51}]}, {"quantity": "the reaction energy, in eV", "methods_and_checks": ["Plane-wave PAW DFT, with waves that fade out about a cutoff of 510 eV and end at 561, the one k-point (¼, ¼, ¼) and 0.01 eV of Gaussian smearing. A learned potential proposed each route, and r²SCAN and HSE06 each relaxed its ends and its elastic band, unless a member's note says otherwise. The other hybrids are single points on HSE06's path, and the other functionals on r²SCAN's. Each member has its own lowest route, so the partner atoms can differ, as well as what the series changes. A route has a start and an end. Each is this route's own local minimum, with the reactants or the products side by side, and their lowest form can lie well under it. Against 10 measured activation energies of H₂'s reaction with dangling bonds and of the H's loss, with zero-point terms, HSE06 was 0.35 eV off on average (16% of their size). That missed our marks, but beat predicting no change between like cases. The others' mean misses were: HISS 0.36 eV (17%), r²SCAN 0.39 eV (18%). At the Si and Ge of a channel, its barriers counted from H₂ in the gas were on average 0.33 eV too low (21%), and its energies to free an H atom 0.48 eV too high (18%). Some of the measured barriers count from H₂ dissolved in the oxide, which could move that first error by 0.1 eV (6%) either way. Those are all in Si, SiGe, SiC or SiO₂, and no other material's, passivant's or step's energy was checked."], "members": [{"member": "HF", "note": "The step is Hf–O + HF → Hf–F + H–O. The two paths differ in whether Hf46–O98 changes, so some of the functionals' spread may come from that.", "HSE06": -0.16, "HISS": -0.29, "r²SCAN": -0.09, "r²SCAN+rVV10": -0.04, "RPBE": 0.3}, {"member": "H₂", "note": "The step is Hf–O + H₂ → Hf–H + H–O.", "HSE06": 0.71, "HISS": 0.68, "r²SCAN": 0.85, "r²SCAN+rVV10": 0.89, "RPBE": 0.94}, {"member": "H₂O", "note": "The step is Hf–O + H₂O → Hf–OH + H–O. ", "HSE06": 0.16, "HISS": 0.06, "r²SCAN": 0.27, "r²SCAN+rVV10": 0.31, "RPBE": 0.62}], "agreement": {"margin": 0.05, "all methods": {"on_each_member's_sign": {"agree": 2, "disagree": 1}, "on_each_pair's_order": {"agree": 3, "disagree": 0}}, "HISS against HSE06": {"on_each_member's_sign": {"agree": 3, "disagree": 0}, "on_each_pair's_order": {"agree": 3, "disagree": 0}, "mean_difference": -0.0867, "mean_absolute_difference_as_percent_of_the_mean_size": 25.2, "mean_absolute_difference_in_changes_between_members_as_percent_of_their_mean_size": 11.5}, "r²SCAN against HSE06": {"on_each_member's_sign": {"agree": 3, "disagree": 0}, "on_each_pair's_order": {"agree": 3, "disagree": 0}, "mean_difference": 0.107, "mean_absolute_difference_as_percent_of_the_mean_size": 31.1, "mean_absolute_difference_in_changes_between_members_as_percent_of_their_mean_size": 8.0}, "r²SCAN+rVV10 against HSE06": {"on_each_member's_sign": {"agree": 2, "disagree": 0, "too_close_to_tell": 1}, "on_each_pair's_order": {"agree": 3, "disagree": 0}, "mean_difference": 0.15, "mean_absolute_difference_as_percent_of_the_mean_size": 43.7, "mean_absolute_difference_in_changes_between_members_as_percent_of_their_mean_size": 6.9}, "RPBE against HSE06": {"on_each_member's_sign": {"agree": 2, "disagree": 1}, "on_each_pair's_order": {"agree": 3, "disagree": 0}, "mean_difference": 0.383, "mean_absolute_difference_as_percent_of_the_mean_size": 111.7, "mean_absolute_difference_in_changes_between_members_as_percent_of_their_mean_size": 26.4}}}, {"quantity": "the top's height over the separated reactants, with the site neutral, any molecule in the gas and any carrier at the band edge of orthorhombic HfO₂, in eV", "methods_and_checks": ["Plane-wave PAW DFT, with waves that fade out about a cutoff of 510 eV and end at 561, the one k-point (¼, ¼, ¼) and 0.01 eV of Gaussian smearing. A learned potential proposed each route, and r²SCAN and HSE06 each relaxed its ends and its elastic band, unless a member's note says otherwise. The other hybrids are single points on HSE06's path, and the other functionals on r²SCAN's. Each member has its own lowest route, so the partner atoms can differ, as well as what the series changes. A route has a start and an end. Each is this route's own local minimum, with the reactants or the products side by side, and their lowest form can lie well under it. Against 10 measured activation energies of H₂'s reaction with dangling bonds and of the H's loss, with zero-point terms, HSE06 was 0.35 eV off on average (16% of their size). That missed our marks, but beat predicting no change between like cases. The others' mean misses were: HISS 0.36 eV (17%), r²SCAN 0.39 eV (18%). At the Si and Ge of a channel, its barriers counted from H₂ in the gas were on average 0.33 eV too low (21%), and its energies to free an H atom 0.48 eV too high (18%). Some of the measured barriers count from H₂ dissolved in the oxide, which could move that first error by 0.1 eV (6%) either way. Those are all in Si, SiGe, SiC or SiO₂, and no other material's, passivant's or step's energy was checked."], "members": [{"member": "HF", "note": "The step is Hf–O + HF → Hf–F + H–O. The two paths differ in whether Hf46–O98 changes, so some of the functionals' spread may come from that.", "HSE06": 0.13, "HISS": -0.01, "r²SCAN": -0.11, "r²SCAN+rVV10": -0.29, "RPBE": 0.66}, {"member": "H₂", "note": "The step is Hf–O + H₂ → Hf–H + H–O.", "HSE06": 1.78, "HISS": 1.78, "r²SCAN": 1.78, "r²SCAN+rVV10": 1.68, "RPBE": 2.18}, {"member": "H₂O", "note": "The step is Hf–O + H₂O → Hf–OH + H–O. ", "HSE06": 0.5, "r²SCAN+rVV10": 0.01}]}]}